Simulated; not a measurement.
{"formula": "ScInS2", "space_group": "R-3m", "property": "point defect", "of": {"defect": "In on S's site"}, "method": {"name": "HSE06 supercell at one k-point, with the atoms held where r²SCAN left them after a search in PBEsol, and corrected for its size", "program": "VASP 6.6.1, with our DFT code for the band gap and the permittivities, and pydefect 0.10.1 for the correction"}, "notes": ["Charges from +3 to −3 were calculated, in a supercell of 48 atoms whose images lie 10.8 Å apart. There, at one mean-value k-point, away from Γ, VASP relaxed 24 defect structures with PBEsol, and then, with r²SCAN, the best at each charge that the defect held. A relaxation stops, often at its first step in the second functional, once it is predicted to gain under 4 meV more in the first or 8 meV in the second, and that gain is counted. One that runs out of steps may have up to 50 meV left. The size correction (after Kumagai and Oba) uses a static permittivity of 44 to 119 by axis."], "caution": "Some of these results are doubtful; see the notes after them.", "structure": {"cell": {"a": 3.753, "c": 22.289}, "sites": [["Sc", "3a", 0, 0, 0], ["In", "3b", 0, 0, 0.5], ["S", "6c", 0, 0, 0.2691]], "relaxed_in": "r²SCAN", "starting_structure": "a calculated one from the Alexandria database"}, "values": {"host_band_gap_eV": 0.83, "stable_charges": [3, 1, -1, -3], "further_charges_may_be_stable": true, "transition_levels": [{"charges": "+3/+1", "above_valence_band_eV": 0.45, "below_conduction_band_eV": 0.38}, {"charges": "+1/-1", "above_valence_band_eV": 0.46, "below_conduction_band_eV": 0.37}, {"charges": "-1/-3", "above_valence_band_eV": 0.78, "below_conduction_band_eV": 0.05}]}, "ground_state": {"method": "r²SCAN", "program": "our DFT code", "energy_above_hull_meV_per_atom": 49, "magnetic_order": "none"}, "notes_on_the_results": {"notes": ["VASP then ran HSE06 on seven of the defect's structures and on the perfect cell, with the atoms held. Those are the states that were stable in r²SCAN or might become so, and the hybrid hasn't tested any other charge. The valence-band top is the perfect cell's highest level, moved by r²SCAN's step from its k-point to the true top, and the gap of 0.8 eV is HSE06's by our DFT code.", "As the Fermi level rises through the gap, the defect's charge goes from +3 to +1, then −1, then −3. (+3/+1) lies 0.45 eV above the valence-band top and 0.38 eV below the conduction-band bottom. It takes more than one electron at once, but there the charge +2 lies 0.08 eV higher, so near that a negative U isn't shown. (+1/−1) lies 0.46 eV above the valence-band top and 0.37 eV below the conduction-band bottom. It takes more than one electron at once (negative U), and there the charge 0 lies 0.12 eV higher. (−1/−3) lies 0.78 eV above the valence-band top and 0.05 eV below the conduction-band bottom. It takes more than one electron at once, but there the charge −2 lies 0.04 eV higher, so near that a negative U isn't shown.", "Counting from the valence-band top, the study from r²SCAN's energies, in the same gap, has (+3/−1) at 0.41 eV; (−1/−3) at 0.71 eV.", "At a charge of −3, it has 3 In at 2.81 to 2.85 Å and 3 Sc at 2.98 to 3.02 Å, where S had 3 Sc at 2.60 Å and 3 In at 3.15 Å, and lies 0.6 Å off the site. At a charge of −1, it has 3 In at 2.84 to 2.89 Å and 3 Sc at 3.10 to 3.32 Å, where S had 3 Sc at 2.60 Å and 3 In at 3.15 Å, and lies 0.7 Å off the site. At a charge of +1, it has 3 In at 3.02 to 3.11 Å, 3 Sc at 3.14 to 3.65 Å and 2 S at 3.28 to 3.44 Å, where S had 3 Sc at 2.60 Å and 3 In at 3.15 Å, and lies 1.0 Å off the site, and one In atom has moved 0.8 Å away from the defect's site. At a charge of +3, it has 3 In at 2.99 to 3.05 Å and 3 Sc at 3.33 to 3.41 Å, where S had 3 Sc at 2.60 Å and 3 In at 3.15 Å, and lies 0.8 Å off the site.", "That near the conduction-band bottom, and at so high a charge, (−1/−3) may not lie in the gap at all, given the error of the correction for the cell's size. Not every starting structure settled in the search for a distortion that traps a hole at a charge of −3, so a lower state at a charge of −2 may have been missed.", "No charge more positive than +3 was calculated, though it may reach one, so a level may be missing. Only the nearest neighbours are listed, so longer bonds may be left out.", "The remaining notes are on the crystal's structure and ground state.", "Another structure of this formula, one built by analogy with a form of TlScS₂, in space group P6_3/mmc, lies 7 meV per atom below the crystal.", "At its size, the gap in r²SCAN is typically 20 to 40% too narrow, by our tests, and can be under half the real one."], "on_the_method": {"known_error": "This sort of defect wasn't checked systematically, but donors' levels deeper than 0.1 eV were 0.3 eV from measured ones on average, and anion vacancies' 0.5 eV."}}, "run_times": {"this_property": ["Our DFT code, r²SCAN single point, 2 runs (4 atoms): 4 s (100 k-points) and 4 s (400 k-points) on 4 vCPUs (Intel Xeon).", "Our DFT code, HSE06 single point with band energies (4 atoms, 196 k-points, bands at 2 k-points): 23 s on 16 vCPUs (Intel Xeon).", "Our DFT code, r²SCAN single point with band energies (4 atoms, 256 k-points, bands at 4 k-points): 4 s on 4 vCPUs (Intel Xeon).", "Our DFT code, r²SCAN DFPT Γ-point phonons, permittivity and Born charges with their ground state (4 atoms, 196 k-points, further k-points of its own for the field's response): 45 s on 4 vCPUs (Intel Xeon).", "Our DFT code, r²SCAN DFPT Γ-point phonons with their ground state (4 atoms, 722 k-points): 26 s on 16 vCPUs (Intel Xeon).", "pydefect, finite-size charge corrections, 34 runs: 2 to 4 s each on 4 vCPUs, summing to 75 s.", "Its runs, timed or not, include those on the perfect crystal, and the semilocal search for the defect's structures."]}}